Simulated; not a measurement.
{"material": "Au(111) on LaPO₄(001) (monazite structure)", "family": "metal films on oxides and halides", "design": {"metal": "Au(111)", "substrate": "LaPO4(001)"}, "interface": "Au(111) on LaPO₄(001) (monazite structure)", "metal_structure": "fcc", "model": "A clean film on a clean face, at 0 K. It is strained to a common cell with at least six of its atoms to a layer, and never to a smaller one or a multiple of that, even where the two lattices match, so it usually meets the face at many different sites. The work of adhesion is the work to part them, or twice the metal's surface energy if that is less. The contact angle follows from it by the Young–Dupré equation.", "method": "r²SCAN+rVV10 with PAW at 450 eV, in the DFT code. The learned potential PET-MAD searched for the face's reconstruction and the film's placing, and DFT relaxed the lowest that it found, with the ceramic's lower half held and the film's outer layers rigid. There is no dipole correction. Each material's crystal and surface energy, and an insulator's band edges, were calculated once beforehand, and aren't among this design's timed runs.", "check_against_measurements": {"summary": "The work of adhesion was compared with published wetting, mostly read at second hand (Harding 1970, Ogino 1973, Li 1992, Gladkikh 2015, and others). Nearly all is of liquid drops, whose works were divided by 0.78, the median ratio of the liquids' measured tensions to the calculated surface energies. On 46 pairs, changes were 0.73 J/m² off, against 0.84 for predicting none, but changes of substrate alone were no better than predicting none, and Fe, Co and Ni on silica came out about 1 J/m² too low. So the least change is supported only for a change of metal. A single contact angle, fitted to all pairs, does better, at 0.60. Pairs that reacted in the laboratory were left out, though some are allowed here, such as Ti on MgO. The angle was not scored, and the height and the barrier are unchecked. Three pairs that were found later, on Y₂O₃ and BaTiO₃, were missed by 0.4 to 0.6 J/m², and leave those figures nearly as they are. Only 16 of the listed crystals were compared, so the rest are unchecked, as are films of Sb, Bi and compounds.", "properties": {"work of adhesion": {"bar": "missed, with an error in a change of 0.73 J/m² where at most 0.45 was allowed, and 73% of signs right where 80% were needed", "least_change_taken_as_resolved": "0.8 J/m²"}}, "failed": {"a work of adhesion's change between two substrates": "an error in a change of 0.68 J/m², against a bar of 0.45 and 0.60 for predicting no change"}}, "known_limit": "The work to part is the strained film's, while the metal's surface energy is the unstrained one. The contact angle, the cap on the work of adhesion and any interface energy therefore mix the two, and may be biased where the strain changes the film's area by over 5%, as it does in this cell. The size of that bias wasn't calculated.", "warnings": ["To fit the cell, the film is strained by over 7% in one direction, far more than a thick film would hold. The work to part is that strained film's, while the metal's surface energy, which sets the contact angle and caps the work of adhesion, is the unstrained one."], "work_of_adhesion_J_per_m2": 0.56, "work_to_part_J_per_m2": 0.56, "work_to_part_before_sides_relax_J_per_m2": 0.62, "work_to_part_by_PET_MAD_J_per_m2": 0.12, "given_back_as_sides_relax_J_per_m2": {"film": 0.02, "ceramic": 0.04}, "contact_angle_degrees": 123, "metal_surface_energy_J_per_m2": 1.22, "ceramic_surface_energy_mean_of_both_faces_J_per_m2": 0.88, "first_layer_above_highest_ceramic_atom_angstrom": 2.2, "first_layer_to_nearest_ceramic_atom": {"Au–O": {"least_angstrom": 2.45, "mean_angstrom": 3.11, "film_atoms": 14, "film_atoms_near_the_least": 3, "near_means_within_angstrom": 0.35}, "Au–P": {"least_angstrom": 3.55, "mean_angstrom": 4.03, "film_atoms": 14, "film_atoms_near_the_least": 6, "near_means_within_angstrom": 0.35}, "Au–La": {"least_angstrom": 3.53, "mean_angstrom": 4.05, "film_atoms": 14, "film_atoms_near_the_least": 5, "near_means_within_angstrom": 0.35}}, "in_the_top_angstrom_of_a_cell_of_the_bare_face": "3 O and 1 P", "area_angstrom2": 91.8, "film_principal_strains": [-0.0227, -0.0787], "angle_as_laid_between_film_shortest_in_plane_bond_and_face_shortest_repeat_degrees": 10.3, "k_mesh": [4, 2, 1], "electron_barrier_with_HSE06_edges_eV": 4.21, "ceramic_HSE06_gap_on_its_mesh_eV": 7.56, "barrier_range_over_the_middle_atoms_eV": 0.27, "barrier_definition": "The bulk's HSE06 conduction edge, lined up on the electrostatic potential at the slab's middle atoms, less the slab's r²SCAN+rVV10 Fermi level. The range is the span of those atoms' line-ups. That span is between single sites of a thin, relaxed slab, and isn't the mean's error. In 173 test designs the innermost atoms alone moved the mean by at most about 0.25 eV.", "bulk_HSE06_and_r2SCAN_edges_seconds_on_16_CPUs": 391, "crystals": ["LaPO₄ is indexed in P21/c, with a = 6.492 Å, b = 7.067 Å, c = 8.277 Å, β = 126.6°, as DFT relaxed it. It started from the Crystallography Open Database's entry 9001647, which PET-MAD relaxed first."], "structure_relaxed_by_PET_MAD": {"cell_angstrom": [[0.0, 7.067, 0.0], [-12.985, 0.0, 0.0], [0.0, 0.0, 33.899]], "elements": ["O", "O", "O", "O", "O", "O", "P", "P", "La", "La", "O", "O", "O", "O", "La", "La", "P", "P", "O", "O", "O", "O", "O", "O", "O", "O", "O", "O", "O", "O", "P", "P", "La", "La", "O", "O", "O", "O", "La", "La", "P", "P", "O", "O", "O", "O", "O", "O", "O", "O", "O", "O", "O", "O", "P", "P", "La", "La", "O", "O", "O", "O", "La", "La", "P", "P", "O", "O", "O", "O", "O", "O", "O", "O", "O", "O", "O", "O", "P", "P", "La", "La", "O", "O", "O", "O", "La", "La", "P", "P", "O", "O", "O", "O", "O", "O", "Au", "Au", "Au", "Au", "Au", "Au", "Au", "Au", "Au", "Au", "Au", "Au", "Au", "Au", "Au", "Au", "Au", "Au", "Au", "Au", "Au", "Au", "Au", "Au", "Au", "Au", "Au", "Au", "Au", "Au", "Au", "Au", "Au", "Au", "Au", "Au", "Au", "Au", "Au", "Au", "Au", "Au", "Au", "Au", "Au", "Au", "Au", "Au", "Au", "Au", "Au", "Au", "Au", "Au", "Au", "Au"], "positions_angstrom": [[-2.747, 4.569, 5.5], [-9.239, 4.569, 5.5], [-4.834, 5.979, 6.173], [-11.326, 5.979, 6.173], [-2.872, 1.461, 6.116], [-9.364, 1.461, 6.116], [-3.884, 4.799, 6.497], [-10.376, 4.799, 6.497], [-0.722, 4.774, 6.806], [-7.214, 4.774, 6.806], [-0.865, 0.094, 6.893], [-7.358, 0.094, 6.893], [-4.889, 3.61, 6.661], [-11.381, 3.61, 6.661], [-5.006, 1.177, 7.192], [-11.499, 1.177, 7.192], [-1.877, 1.218, 7.222], [-8.37, 1.218, 7.222], [-3.092, 5.051, 7.824], [-9.584, 5.051, 7.824], [-0.953, 2.432, 7.559], [-7.445, 2.432, 7.559], [-2.699, 0.913, 8.509], [-9.191, 0.913, 8.509], [-5.349, 6.437, 8.881], [-11.841, 6.437, 8.881], [-0.707, 4.799, 9.354], [-7.199, 4.799, 9.354], [-5.318, 2.118, 9.42], [-11.81, 2.118, 9.42], [-6.325, 5.946, 9.961], [-12.818, 5.946, 9.961], [-3.127, 5.952, 10.063], [-9.619, 5.952, 10.063], [-3.387, 3.492, 10.309], [-9.879, 3.492, 10.309], [-0.832, 7.02, 10.408], [-7.325, 7.02, 10.408], [-1.141, 2.402, 10.437], [-7.633, 2.402, 10.437], [-4.416, 2.398, 10.63], [-10.909, 2.398, 10.63], [-5.423, 5.467, 11.097], [-11.915, 5.467, 11.097], [-3.589, 1.175, 11.101], [-10.082, 1.175, 11.101], [-5.395, 2.762, 11.758], [-11.887, 2.762, 11.758], [-1.356, 4.315, 12.076], [-7.846, 4.314, 12.079], [-3.178, 5.886, 12.729], [-9.671, 5.884, 12.728], [-1.345, 1.597, 12.752], [-7.837, 1.595, 12.752], [-2.336, 4.674, 13.21], [-8.828, 4.673, 13.211], [-5.615, 4.667, 13.428], [-12.106, 4.666, 13.428], [-5.938, 0.059, 13.463], [-12.431, 0.058, 13.458], [-3.361, 3.575, 13.538], [-9.853, 3.574, 13.539], [-3.651, 1.11, 13.782], [-10.143, 1.109, 13.783], [-0.449, 1.135, 13.902], [-6.941, 1.137, 13.904], [-1.436, 4.977, 14.412], [-7.93, 4.978, 14.414], [-6.082, 2.291, 14.504], [-12.571, 2.287, 14.502], [-1.438, 0.642, 14.967], [-7.93, 0.643, 14.969], [-4.05, 6.149, 15.333], [-10.546, 6.146, 15.331], [-5.808, 4.67, 16.311], [-12.297, 4.66, 16.308], [-3.732, 1.993, 16.019], [-10.216, 1.988, 16.019], [-4.881, 5.887, 16.62], [-11.373, 5.878, 16.62], [-1.713, 5.915, 16.696], [-8.207, 5.922, 16.697], [-1.886, 3.478, 17.026], [-8.385, 3.482, 17.042], [-5.881, 7.028, 16.914], [-12.378, 7.016, 16.917], [-6.082, 2.342, 17.121], [-12.573, 2.329, 17.115], [-2.875, 2.306, 17.276], [-9.372, 2.305, 17.284], [-3.89, 5.667, 17.739], [-10.381, 5.661, 17.738], [-1.925, 1.138, 17.637], [-8.419, 1.141, 17.651], [-3.955, 2.603, 18.321], [-10.465, 2.598, 18.316], [-7.287, 6.199, 20.561], [-6.355, 10.743, 20.668], [-5.436, 8.215, 20.801], [-10.063, 6.704, 20.786], [-9.129, 4.187, 20.784], [-8.199, 8.719, 20.858], [-12.845, 7.217, 20.698], [-11.92, 4.692, 20.73], [-10.992, 9.228, 20.947], [-15.621, 7.71, 20.832], [-14.694, 5.201, 20.584], [-13.762, 9.743, 20.667], [-17.487, 5.698, 20.724], [-16.545, 10.249, 20.901], [-6.963, 7.762, 23.431], [-6.04, 5.246, 23.357], [-5.116, 9.79, 23.428], [-9.746, 8.27, 23.465], [-8.812, 5.75, 23.396], [-7.886, 10.296, 23.429], [-12.542, 8.778, 23.432], [-11.609, 6.254, 23.401], [-10.677, 10.804, 23.435], [-15.308, 9.283, 23.432], [-14.382, 6.755, 23.404], [-13.462, 4.238, 23.385], [-17.17, 7.26, 23.425], [-16.235, 4.744, 23.386], [-6.681, 9.293, 26.032], [-5.754, 6.769, 26.032], [-4.826, 4.245, 26.032], [-9.464, 9.798, 26.032], [-8.536, 7.274, 26.032], [-7.609, 4.75, 26.032], [-12.246, 10.302, 26.032], [-11.319, 7.778, 26.032], [-10.391, 5.254, 26.032], [-15.028, 10.807, 26.032], [-14.101, 8.283, 26.032], [-13.174, 5.759, 26.032], [-16.884, 8.788, 26.032], [-15.956, 6.264, 26.032], [-7.3, 6.264, 28.399], [-6.372, 10.807, 28.399], [-5.445, 8.283, 28.399], [-10.082, 6.769, 28.399], [-9.155, 4.245, 28.399], [-8.227, 8.788, 28.399], [-12.864, 7.274, 28.399], [-11.937, 4.75, 28.399], [-11.01, 9.293, 28.399], [-15.647, 7.778, 28.399], [-14.719, 5.254, 28.399], [-13.792, 9.798, 28.399], [-17.502, 5.759, 28.399], [-16.574, 10.302, 28.399]]}, "structure_relaxed_by_DFT": {"cell_angstrom": [[0.0, 7.067, 0.0], [-12.985, 0.0, 0.0], [0.0, 0.0, 33.899]], "elements": ["O", "O", "O", "O", "O", "O", "P", "P", "La", "La", "O", "O", "O", "O", "La", "La", "P", "P", "O", "O", "O", "O", "O", "O", "O", "O", "O", "O", "O", "O", "P", "P", "La", "La", "O", "O", "O", "O", "La", "La", "P", "P", "O", "O", "O", "O", "O", "O", "O", "O", "O", "O", "O", "O", "P", "P", "La", "La", "O", "O", "O", "O", "La", "La", "P", "P", "O", "O", "O", "O", "O", "O", "O", "O", "O", "O", "O", "O", "P", "P", "La", "La", "O", "O", "O", "O", "La", "La", "P", "P", "O", "O", "O", "O", "O", "O", "Au", "Au", "Au", "Au", "Au", "Au", "Au", "Au", "Au", "Au", "Au", "Au", "Au", "Au", "Au", "Au", "Au", "Au", "Au", "Au", "Au", "Au", "Au", "Au", "Au", "Au", "Au", "Au", "Au", "Au", "Au", "Au", "Au", "Au", "Au", "Au", "Au", "Au", "Au", "Au", "Au", "Au", "Au", "Au", "Au", "Au", "Au", "Au", "Au", "Au", "Au", "Au", "Au", "Au", "Au", "Au"], "positions_angstrom": [[-2.747, 4.569, 5.5], [-9.239, 4.569, 5.5], [-4.834, 5.979, 6.173], [-11.326, 5.979, 6.173], [-2.872, 1.461, 6.116], [-9.364, 1.461, 6.116], [-3.884, 4.799, 6.497], [-10.376, 4.799, 6.497], [-0.722, 4.774, 6.806], [-7.214, 4.774, 6.806], [-0.865, 0.094, 6.893], [-7.358, 0.094, 6.893], [-4.889, 3.61, 6.661], [-11.381, 3.61, 6.661], [-5.006, 1.177, 7.192], [-11.499, 1.177, 7.192], [-1.877, 1.218, 7.222], [-8.37, 1.218, 7.222], [-3.092, 5.051, 7.824], [-9.584, 5.051, 7.824], [-0.953, 2.432, 7.559], [-7.445, 2.432, 7.559], [-2.699, 0.913, 8.509], [-9.191, 0.913, 8.509], [-5.349, 6.437, 8.881], [-11.841, 6.437, 8.881], [-0.707, 4.799, 9.354], [-7.199, 4.799, 9.354], [-5.318, 2.118, 9.42], [-11.81, 2.118, 9.42], [-6.325, 5.946, 9.961], [-12.818, 5.946, 9.961], [-3.127, 5.952, 10.063], [-9.619, 5.952, 10.063], [-3.387, 3.492, 10.309], [-9.879, 3.492, 10.309], [-0.832, 7.02, 10.408], [-7.325, 7.02, 10.408], [-1.141, 2.402, 10.437], [-7.633, 2.402, 10.437], [-4.416, 2.398, 10.63], [-10.909, 2.398, 10.63], [-5.423, 5.467, 11.097], [-11.915, 5.467, 11.097], [-3.589, 1.175, 11.101], [-10.082, 1.175, 11.101], [-5.395, 2.762, 11.758], [-11.887, 2.762, 11.758], [-1.357, 4.32, 12.068], [-7.846, 4.32, 12.069], [-3.183, 5.891, 12.723], [-9.671, 5.891, 12.723], [-1.362, 1.595, 12.729], [-7.849, 1.596, 12.733], [-2.338, 4.68, 13.199], [-8.829, 4.678, 13.2], [-5.623, 4.67, 13.405], [-12.112, 4.671, 13.404], [-5.951, 0.062, 13.456], [-12.446, 0.061, 13.451], [-3.358, 3.58, 13.532], [-9.852, 3.579, 13.525], [-3.665, 1.116, 13.747], [-10.152, 1.113, 13.744], [-0.464, 1.142, 13.88], [-6.955, 1.141, 13.888], [-1.437, 4.988, 14.402], [-7.93, 4.98, 14.406], [-6.098, 2.3, 14.486], [-12.589, 2.301, 14.475], [-1.45, 0.663, 14.957], [-7.944, 0.654, 14.958], [-4.062, 6.148, 15.324], [-10.557, 6.152, 15.32], [-5.82, 4.67, 16.316], [-12.312, 4.668, 16.305], [-3.77, 2.005, 15.991], [-10.246, 2.01, 15.975], [-4.893, 5.89, 16.608], [-11.382, 5.884, 16.606], [-1.726, 5.919, 16.656], [-8.222, 5.917, 16.667], [-1.898, 3.479, 16.967], [-8.404, 3.482, 17.006], [-5.894, 7.032, 16.905], [-12.387, 7.023, 16.908], [-6.113, 2.341, 17.095], [-12.608, 2.333, 17.064], [-2.891, 2.316, 17.224], [-9.397, 2.311, 17.231], [-3.895, 5.676, 17.726], [-10.388, 5.665, 17.724], [-1.969, 1.141, 17.608], [-8.465, 1.141, 17.616], [-3.962, 2.648, 18.275], [-10.496, 2.612, 18.262], [-7.2, 6.155, 20.192], [-6.288, 10.711, 20.369], [-5.373, 8.171, 20.565], [-9.974, 6.659, 20.529], [-9.028, 4.155, 20.571], [-8.103, 8.67, 20.585], [-12.762, 7.184, 20.365], [-11.846, 4.663, 20.443], [-10.901, 9.192, 20.674], [-15.531, 7.661, 20.604], [-14.595, 5.159, 20.337], [-13.673, 9.705, 20.432], [-17.411, 5.662, 20.419], [-16.463, 10.208, 20.626], [-6.942, 7.695, 23.147], [-6.018, 5.183, 23.041], [-5.097, 9.731, 23.109], [-9.723, 8.209, 23.129], [-8.79, 5.688, 23.117], [-7.865, 10.232, 23.146], [-12.519, 8.715, 23.109], [-11.59, 6.194, 23.069], [-10.659, 10.747, 23.114], [-15.289, 9.224, 23.125], [-14.361, 6.692, 23.139], [-13.442, 4.176, 23.117], [-17.151, 7.198, 23.099], [-16.218, 4.683, 23.044], [-6.67, 9.288, 25.648], [-5.742, 6.764, 25.648], [-4.815, 4.24, 25.648], [-9.452, 9.793, 25.648], [-8.525, 7.269, 25.648], [-7.597, 4.745, 25.648], [-12.235, 10.298, 25.648], [-11.307, 7.774, 25.648], [-10.38, 5.25, 25.648], [-15.017, 10.802, 25.648], [-14.09, 8.278, 25.648], [-13.162, 5.754, 25.648], [-16.872, 8.783, 25.648], [-15.944, 6.259, 25.648], [-7.288, 6.259, 28.015], [-6.361, 10.802, 28.015], [-5.433, 8.278, 28.015], [-10.07, 6.764, 28.015], [-9.143, 4.24, 28.015], [-8.216, 8.783, 28.015], [-12.853, 7.269, 28.015], [-11.926, 4.745, 28.015], [-10.998, 9.288, 28.015], [-15.635, 7.774, 28.015], [-14.708, 5.25, 28.015], [-13.78, 9.793, 28.015], [-17.49, 5.755, 28.015], [-16.563, 10.298, 28.015]]}, "run_times": ["search of a film's placings with PET-MAD (152 atoms): 170 s on 16 vCPUs (AMD EPYC).", "r²SCAN+rVV10 relaxation of a slab, 5 runs (56 to 152 atoms): 124 to 662 s each on 16 vCPUs (AMD EPYC, Intel Xeon).", "r²SCAN+rVV10 levels of a slab (152 atoms): 130 s on 16 vCPUs (AMD EPYC)."]}